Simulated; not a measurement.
{"formula": "Gd3Cu4Sn4", "space_group": "Immm", "property": "magnetic ground state among collinear orders", "method": {"name": "r²SCAN", "program": "dft", "known_error": "On compounds whose moments are Gd's in our tests, it told rightly whether a magnet has a net moment or is an antiferromagnet in 74 of 88, and gave a net moment to 14 of the 68 antiferromagnets. Its competing phases and elements may have used one too. Put on one zero, their energies agreed within 0.13 meV per atom in nine of ten, but about one magnetic run in fifty ended in another state."}, "notes": ["The moments are spins alone, and a site's is that within a sphere whose radius is about 0.4 of its atom's shortest bond.", "A label such as Gd1 counts that element's sites, in the structure's order.", "The values with spin–orbit coupling rest on a further run, with no atom moved and the spins started along c. All the others leave it out.", "r²SCAN can choose the wrong magnetic order in a metal."], "caution": "Some of these results are doubtful; see the notes after them.", "values": {"magnetic_order": "antiferromagnetic", "kind_of_order_is_decided_in_this_method": false, "net_moment_μB_per_formula_unit": 0.0, "site_moments_μB": {"Gd1": [7.11, -7.11], "Gd2": [7.13, -7.13]}, "with_spin_orbit": {"sizes_of_spin_moments_μB": {"Gd": 7.09}}, "without_it_on_the_same_k_points": {"sizes_of_spin_moments_μB": {"Gd": 7.12}}, "list_of_orders": [{"order": "the ground state's order (spins opposed in none of the Gd2–Gd2 pairs at 3.90 Å, half of the Gd1–Gd2 pairs at 3.98 Å, half of the Gd2–Gd2 pairs at 5.40 Å and half of the Gd1–Gd2 pairs at 5.87 Å)", "energy_meV_per_magnetic_atom": -8.4}, {"order": "spins opposed in all of the Gd2–Gd2 pairs at 3.90 Å, half of the Gd1–Gd2 pairs at 3.98 Å, half of the Gd2–Gd2 pairs at 5.40 Å and all of the Gd1–Gd2 pairs at 5.87 Å", "energy_meV_per_magnetic_atom": -7.9}, {"order": "spins opposed in all of the Gd2–Gd2 pairs at 3.90 Å, half of the Gd1–Gd2 pairs at 3.98 Å, half of the Gd2–Gd2 pairs at 5.40 Å and none of the Gd1–Gd2 pairs at 5.87 Å", "energy_meV_per_magnetic_atom": -7.7}, {"order": "parallel spins", "energy_meV_per_magnetic_atom": 0}]}, "structure": {"cell": {"a": 4.488, "b": 6.937, "c": 14.773}, "sites": [["Gd", "2a", 0, 0, 0], ["Gd", "4j", 0.5, 0, 0.3677], ["Cu", "8l", 0, 0.3151, 0.3306], ["Sn", "4h", 0, 0.2017, 0.5], ["Sn", "4i", 0, 0, 0.2166]], "relaxed_in": "r²SCAN", "starting_structure": "a measured one from the Crystallography Open Database"}, "measured": ["The measured magnetic order is antiferromagnetic, by magnetic susceptibility and Mössbauer spectroscopy, on a polycrystal, at low temperature (Łątka et al., Acta Physica Polonica A, 2008).", "A real order can be non-collinear, or repeat over a longer distance than any of the few arrangements that are calculated."], "ground_state": {"method": "r²SCAN", "program": "dft", "energy_above_hull_meV_per_atom": 0}, "notes_on_the_results": {"notes": ["By their coarse meshes of k-points, the list's energies can be several meV off.", "The magnetic order is undecided, since the lowest states are too close to rank with confidence. One of them has a net moment of 7.1 μB per formula unit, and the values are for another. Spins are parallel out to 3.91 Å, and opposed in half of the Gd1–Gd2 pairs at 3.98 Å and in all of the Gd1–Gd1 pairs at 4.49 Å. The spins form (110) layers 1.9 Å apart, two up and two down.", "This is the lowest state found from 12 collinear starts. The list's distances and energies, per Gd, are from rougher runs with fewer k-points, on the structure relaxed from parallel spins. With the two compared states relaxed and with the full k-points, this state lies 6.2 meV per Gd below parallel spins. The list leaves out further states, from −6.6 up."]}}